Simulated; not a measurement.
{"series": "Exchange of H in ZrH4 with a co-reactant, in the gas", "what_changes": "the co-reactant", "about": "These values are gathered from the members' own records, and the series may have further members that aren't given here. A pair of members is compared in the methods that have both. The methods disagree on it if two put it in opposite orders, each by more than any stated margin, and it's otherwise too close to tell if one is within that margin. Signs are counted likewise. A percentage is null where the mean size is within the margin. Agreement between methods doesn't show that they're right.", "quantities": [{"quantity": "the reaction's enthalpy at 298 K, in kJ/mol", "methods_and_checks": ["Single points, in Gaussian bases, on PBE0-D3(BJ) structures, with shared vibrational and spin–orbit terms. CCSD(T) is in a triple-zeta basis, with MP2's correction to quadruple zeta. A member may never have been made. The check that follows covers only the members that are marked as within it. On 30 measured exchange enthalpies (nearly all the mean, per ligand, of replacing all of a centre's halides, methyls or hydrides with HF or water), ωB97M-V is off by a mean of 5 kJ/mol (11%), and passes the marks that were set beforehand."], "members": [{"member": "HF, which leaves F on the centre and gives H–H", "ωB97M-V": -241.5, "PBE0-D3(BJ)": -235.8, "r²SCAN-D4": -252.3, "ωB97M(2)": -247.3, "CCSD(T)": -239.5}, {"member": "NH3, which leaves NH2 on the centre and gives H–H", "ωB97M-V": -127.7, "PBE0-D3(BJ)": -127.0, "r²SCAN-D4": -136.6, "ωB97M(2)": -133.5, "CCSD(T)": -132.6}, {"member": "H2O, which leaves OH on the centre and gives H–H", "ωB97M-V": -202.0, "PBE0-D3(BJ)": -196.2, "r²SCAN-D4": -208.8, "ωB97M(2)": -208.6, "CCSD(T)": -204.5}, {"member": "H2S, which leaves SH on the centre and gives H–H", "ωB97M-V": -138.7, "PBE0-D3(BJ)": -144.5, "r²SCAN-D4": -153.8, "ωB97M(2)": -146.3, "CCSD(T)": -146.4}], "agreement": {"margin": 4.0, "all methods": {"on_each_member's_sign": {"agree": 4, "disagree": 0}, "on_each_pair's_order": {"agree": 6, "disagree": 0}}, "PBE0-D3(BJ) against ωB97M-V": {"on_each_member's_sign": {"agree": 4, "disagree": 0}, "on_each_pair's_order": {"agree": 6, "disagree": 0}, "mean_difference": 1.6, "mean_absolute_difference_as_percent_of_the_mean_size": 2.5, "mean_absolute_difference_in_changes_between_members_as_percent_of_their_mean_size": 9.8}, "r²SCAN-D4 against ωB97M-V": {"on_each_member's_sign": {"agree": 4, "disagree": 0}, "on_each_pair's_order": {"agree": 6, "disagree": 0}, "mean_difference": -10.4, "mean_absolute_difference_as_percent_of_the_mean_size": 5.9, "mean_absolute_difference_in_changes_between_members_as_percent_of_their_mean_size": 6.6}, "ωB97M(2) against ωB97M-V": {"on_each_member's_sign": {"agree": 4, "disagree": 0}, "on_each_pair's_order": {"agree": 6, "disagree": 0}, "mean_difference": -6.45, "mean_absolute_difference_as_percent_of_the_mean_size": 3.6, "mean_absolute_difference_in_changes_between_members_as_percent_of_their_mean_size": 1.5}, "CCSD(T) against ωB97M-V": {"on_each_member's_sign": {"agree": 4, "disagree": 0}, "on_each_pair's_order": {"agree": 6, "disagree": 0}, "mean_difference": -3.28, "mean_absolute_difference_as_percent_of_the_mean_size": 2.4, "mean_absolute_difference_in_changes_between_members_as_percent_of_their_mean_size": 7.8}}}, {"quantity": "the saddle point's enthalpy over the separate reactants at 298 K, in kJ/mol", "methods_and_checks": ["Single points, in Gaussian bases, on PBE0-D3(BJ) structures, with shared vibrational and spin–orbit terms. CCSD(T) is in a triple-zeta basis, with MP2's correction to quadruple zeta. A member may never have been made. The check that follows covers only the members that are marked as within it. A check on 9 measured activation energies (of β-hydride elimination from alkyls of B, Al and Ga, and of the decay of SiH4, Si2H6 and GeH4) missed its marks, as only 5 gave a saddle in PBE0. With ωB97M-V added for such saddles, 9 of the same cases give one, and ωB97M-V is off by a mean of 10 kJ/mol (6.3%), and most on Si2H6, whose saddle lies under its products. Its changes between like molecules are 83% off, and too few are clear for a verdict. Any complex of the two reactants isn't calculated here. Where a Lewis acid meets a base such as NH3 or H2O, the barrier from their complex can be higher by 100 kJ/mol or more."], "members": [{"member": "NH3, which leaves NH2 on the centre and gives H–H", "note": "The saddle lies below the separate reactants, which first bind to each other.", "ωB97M-V": -21.4, "PBE0-D3(BJ)": -38.5, "r²SCAN-D4": -44.6, "ωB97M(2)": -24.5, "CCSD(T)": -23.3}, {"member": "H2O, which leaves OH on the centre and gives H–H", "note": "The saddle lies below the separate reactants, which first bind to each other.", "ωB97M-V": -53.8, "PBE0-D3(BJ)": -63.7, "r²SCAN-D4": -73.3, "ωB97M(2)": -56.0, "CCSD(T)": -52.7}, {"member": "H2S, which leaves SH on the centre and gives H–H", "note": "The saddle lies below the separate reactants, which first bind to each other.", "ωB97M-V": -24.0, "PBE0-D3(BJ)": -37.9, "r²SCAN-D4": -40.4, "ωB97M(2)": -26.8, "CCSD(T)": -26.1}], "agreement": {"margin": 4.0, "all methods": {"on_each_member's_sign": {"agree": 3, "disagree": 0}, "on_each_pair's_order": {"agree": 2, "disagree": 0, "too_close_to_tell": 1}}, "PBE0-D3(BJ) against ωB97M-V": {"on_each_member's_sign": {"agree": 3, "disagree": 0}, "on_each_pair's_order": {"agree": 2, "disagree": 0, "too_close_to_tell": 1}, "mean_difference": -13.6, "mean_absolute_difference_as_percent_of_the_mean_size": 41.2, "mean_absolute_difference_in_changes_between_members_as_percent_of_their_mean_size": 22.2}, "r²SCAN-D4 against ωB97M-V": {"on_each_member's_sign": {"agree": 3, "disagree": 0}, "on_each_pair's_order": {"agree": 2, "disagree": 0, "too_close_to_tell": 1}, "mean_difference": -19.7, "mean_absolute_difference_as_percent_of_the_mean_size": 59.6, "mean_absolute_difference_in_changes_between_members_as_percent_of_their_mean_size": 21.0}, "ωB97M(2) against ωB97M-V": {"on_each_member's_sign": {"agree": 3, "disagree": 0}, "on_each_pair's_order": {"agree": 2, "disagree": 0, "too_close_to_tell": 1}, "mean_difference": -2.7, "mean_absolute_difference_as_percent_of_the_mean_size": 8.2, "mean_absolute_difference_in_changes_between_members_as_percent_of_their_mean_size": 2.8}, "CCSD(T) against ωB97M-V": {"on_each_member's_sign": {"agree": 3, "disagree": 0}, "on_each_pair's_order": {"agree": 2, "disagree": 0, "too_close_to_tell": 1}, "mean_difference": -0.967, "mean_absolute_difference_as_percent_of_the_mean_size": 5.1, "mean_absolute_difference_in_changes_between_members_as_percent_of_their_mean_size": 9.9}}}]}